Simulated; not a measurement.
{"material": "Re2C", "structure_type": "space group P6_3/mmc", "space_group": "P6_3/mmc (194)", "method": "Plane-wave PAW DFT, on a perfect, fully ordered crystal. r²SCAN, PBEsol and RPBE each relaxed it at 0 K within its space group, and searched its primitive cell for a lower electronic or magnetic state. Each keeps its own lattice. The main method is r²SCAN, whose lattice and moments any further method takes, with no such search. Spin–orbit coupling is left out unless it's named. Each film or square line is a flawless single crystal at 295 K, with the bulk's bands, and with walls that are assumed to scatter every electron diffusely. Grain boundaries, liners, surface states and confinement are left out, so the narrowest widths only show that model's limit. It's solved in the relaxation-time approximation, in which each state takes the transport time of the nearest patch of the Fermi surface in the bulk's full Boltzmann solution for scattering by phonons. A mean is over 192 evenly spread orientations, as for long grains in series.", "lab_check": "This model passed its lab check on elemental metals' films. With diffuse faces the main method differed from 16 measured rises in resistivity of thin single-crystal films, of 6 elemental metals and nearly all from one laboratory, by 39% on average (12 too low), where our limit for passing is 50%, and gave about half of the one magnet's. It differed from 12 less certain values by a factor of 1.5 on average. An earlier study of this model missed a stricter limit on more films. Lines are unchecked. No compound has a firm check.", "conventional_cell_by_method": {"r²SCAN": {"a_A": 2.8464, "c_A": 9.8447}, "PBEsol": {"a_A": 2.8346, "c_A": 9.8245}, "RPBE": {"a_A": 2.8692, "c_A": 9.9275}}, "primitive_cell_in_r²SCAN": {"vectors_A": [[2.8464, 0.0, 0.0], [-1.4232, 2.4651, 0.0], [0.0, 0.0, 9.8447]], "fractional_sites": [["Re", 0.3333, 0.6667, 0.6083], ["Re", 0.6667, 0.3333, 0.1083], ["Re", 0.6667, 0.3333, 0.3917], ["Re", 0.3333, 0.6667, 0.8917], ["C", 0.3333, 0.6667, 0.25], ["C", 0.6667, 0.3333, 0.75]]}, "largest_difference_from_a_fuller_solution_on_the_Cartesian_axes_at_5_to_20_nm_percent": {"r²SCAN": 1.2, "PBEsol": 1.1, "RPBE": 1.3, "r²SCAN with spin–orbit coupling": 1.2}, "widths_nm": [2, 3, 4, 5, 7, 10, 15, 20, 30, 50], "mean_resistivity_uohm_cm": {"r²SCAN": {"bulk": 8.88, "film": [36.5, 28.3, 24.0, 21.2, 17.9, 15.3, 13.1, 12.0, 10.9, 10.0], "line": [74.0, 52.6, 41.7, 35.2, 27.6, 21.9, 17.4, 15.1, 12.9, 11.2]}, "PBEsol": {"bulk": 8.24, "film": [35.1, 27.2, 22.9, 20.3, 17.1, 14.5, 12.4, 11.3, 10.2, 9.38], "line": [72.1, 51.1, 40.5, 34.0, 26.6, 21.0, 16.6, 14.4, 12.2, 10.5]}, "RPBE": {"bulk": 9.45, "film": [37.5, 29.2, 24.7, 21.9, 18.6, 15.9, 13.7, 12.6, 11.5, 10.6], "line": [75.1, 53.5, 42.5, 35.9, 28.3, 22.5, 18.0, 15.7, 13.5, 11.8]}, "r²SCAN with spin–orbit coupling": {"bulk": 9.1, "film": [36.9, 28.7, 24.3, 21.5, 18.2, 15.5, 13.4, 12.3, 11.1, 10.3], "line": [74.5, 53.0, 42.1, 35.5, 27.9, 22.1, 17.6, 15.4, 13.1, 11.4]}}, "least_and_most_of_the_orientations_tried_in_r²SCAN_uohm_cm": {"film": {"5 nm": [7.09, 26.5], "10 nm": [5.78, 18.8], "20 nm": [5.06, 14.9]}, "line": {"5 nm": [9.65, 42.9], "10 nm": [7.09, 26.7], "20 nm": [5.72, 18.6]}}, "by_top_face_in_r²SCAN_uohm_cm": {"(0001), with the current along [11-20]": {"film": {"5 nm": 26.5, "10 nm": 18.8, "20 nm": 14.8}, "line": {"5 nm": 42.4, "10 nm": 26.5, "20 nm": 18.5}}, "(0001), with the current at right angles to [11-20]": {"film": {"5 nm": 26.5, "10 nm": 18.8, "20 nm": 14.8}, "line": {"5 nm": 42.4, "10 nm": 26.6, "20 nm": 18.5}}, "(10-10), with the current along [-12-10]": {"film": {"5 nm": 25.0, "10 nm": 18.4, "20 nm": 14.7}, "line": {"5 nm": 42.4, "10 nm": 26.5, "20 nm": 18.5}}, "(10-10), with the current at right angles to [-12-10]": {"film": {"5 nm": 7.09, "10 nm": 5.78, "20 nm": 5.06}, "line": {"5 nm": 9.65, "10 nm": 7.09, "20 nm": 5.72}}, "(11-20), with the current along [1-100]": {"film": {"5 nm": 24.8, "10 nm": 18.4, "20 nm": 14.8}, "line": {"5 nm": 42.4, "10 nm": 26.6, "20 nm": 18.6}}, "(11-20), with the current at right angles to [1-100]": {"film": {"5 nm": 7.1, "10 nm": 5.78, "20 nm": 5.06}, "line": {"5 nm": 9.65, "10 nm": 7.09, "20 nm": 5.72}}, "(10-11), with the current along [-12-10]": {"film": {"5 nm": 25.3, "10 nm": 18.5, "20 nm": 14.8}, "line": {"5 nm": 42.4, "10 nm": 26.5, "20 nm": 18.5}}, "(10-11), with the current at right angles to [-12-10]": {"film": {"5 nm": 10.2, "10 nm": 7.53, "20 nm": 6.1}, "line": {"5 nm": 13.8, "10 nm": 9.25, "20 nm": 6.94}}}, "mean_resistivity_of_a_10_nm_line": {"range_across_methods_as_percent_of_their_mean": 6.9, "over_copper's_in_the_same_functional": {"r²SCAN": 2.7, "PBEsol": 2.62, "RPBE": 2.6, "r²SCAN with spin–orbit coupling": 2.73}}, "mean_resistivity_of_a_5_nm_line": {"range_across_methods_as_percent_of_their_mean": 5.4, "over_copper's_in_the_same_functional": {"r²SCAN": 2.42, "PBEsol": 2.37, "RPBE": 2.33, "r²SCAN with spin–orbit coupling": 2.45}}, "run_times": ["r²SCAN relaxation of the crystal, with a search for lower electronic states, in the DFT code (6 atoms): 59 s on 32 vCPUs (AMD EPYC 9755).", "PBEsol relaxation of the crystal, with a search for lower electronic states, in the DFT code (6 atoms): 23 s on 32 vCPUs (AMD EPYC).", "RPBE relaxation of the crystal, with a search for lower electronic states, in the DFT code (6 atoms): 30 s on 32 vCPUs (AMD EPYC).", "r²SCAN phonons and phonon-limited resistivity, in the DFT code (6 atoms): 745 s on 32 vCPUs (Intel Xeon).", "PBEsol phonons and phonon-limited resistivity, in the DFT code (6 atoms): 320 s on 32 vCPUs (AMD EPYC).", "RPBE phonons and phonon-limited resistivity, in the DFT code (6 atoms): 756 s on 32 vCPUs (AMD EPYC).", "r²SCAN with spin–orbit coupling phonons and phonon-limited resistivity, in the DFT code (6 atoms): 3,175 s on 32 vCPUs (AMD EPYC)."]}